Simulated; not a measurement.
{"formula": "Ti2TaMn3", "space_group": "P4/mmm", "property": "magnetic ground state among collinear orders", "method": {"name": "r²SCAN", "program": "dft", "known_error": "On metals of V to Ni other than oxides and halides in our tests, it told rightly whether a magnet has a net moment or is an antiferromagnet in 82 of 96, made strong magnets' net moments 14% too large on average, and gave moments to 13 of 22 that have no magnetic order. Its competing phases and elements may have used any of our builds. Put on one zero, their energies agreed within 0.13 meV per atom in nine of ten, but about one magnetic run in fifty ended in another state."}, "notes": ["The moments are spins alone, and a site's is that within a sphere whose radius is about 0.4 of its atom's shortest bond.", "A label such as Mn1 counts that element's sites, in the structure's order.", "The values with spin–orbit coupling rest on a further run, with no atom moved and the spins started along c. All the others leave it out.", "Moments that are too large can reverse the polarisation's sign, as they do in iron.", "In our tests r²SCAN made most magnetic metals' net moments too large, a few by over half. A weak moment can be several times too large, and even a large one may not be real."], "caution": "Some of these results are doubtful; see the notes after them.", "values": {"magnetic_order": "ferrimagnetic", "kind_of_order_is_decided_in_this_method": true, "net_moment_μB_per_formula_unit": 1.86, "magnetisation_T": 0.26, "site_moments_μB": {"Ti": -0.55, "Ta": -0.17, "Mn1": 2.81, "Mn2": 0.45}, "spin_polarisation_at_fermi_level_percent": -60, "with_spin_orbit": {"sizes_of_spin_moments_μB": {"Ti": 0.54, "Ta": 0.17, "Mn": {"from": 0.48, "to": 2.87}}, "net_spin_moment_μB_per_formula_unit": 2.02}, "without_it_on_the_same_k_points": {"sizes_of_spin_moments_μB": {"Ti": 0.54, "Ta": 0.18, "Mn": {"from": 0.48, "to": 2.87}}, "net_spin_moment_μB_per_formula_unit": 2.04}, "list_of_orders": [{"order": "parallel spins on Mn1 with Ti opposed", "energy_meV_per_magnetic_atom": 0}, {"order": "spins opposed in none of the Mn1–Mn1 pairs at 3.03 Å and half at 9.11 Å", "energy_meV_per_magnetic_atom": 8.3}, {"order": "spins opposed in none of the Mn1–Mn1 pairs at 3.03 Å and all at 9.11 Å", "energy_meV_per_magnetic_atom": 13.6}, {"order": "spins opposed in half of the Mn1–Mn1 pairs at 3.03 Å and none at 9.11 Å", "energy_meV_per_magnetic_atom": 165}, {"order": "spins opposed in all of the Mn1–Mn1 pairs at 3.03 Å and none at 9.11 Å (1.5 to 2.9 μB on Mn)", "energy_meV_per_magnetic_atom": 284}]}, "structure": {"cell": {"a": 3.029, "c": 9.105}, "sites": [["Ti", "2g", 0, 0, 0.3242], ["Ta", "1a", 0, 0, 0], ["Mn", "1d", 0.5, 0.5, 0.5], ["Mn", "2h", 0.5, 0.5, 0.1674]], "relaxed_in": "r²SCAN", "starting_structure": "a calculated one from the Alexandria database"}, "ground_state": {"method": "r²SCAN", "program": "dft", "energy_above_hull_meV_per_atom": 5}, "notes_on_the_results": {"notes": ["By their coarse meshes of k-points, the list's energies can be several meV off.", "The polarisation is averaged over about 0.1 eV, and is negative since it favours the minority spin.", "This is the lowest state found from 21 collinear starts. The list's distances and energies, per magnetic atom, are from rougher runs with fewer k-points, on the structure relaxed from parallel spins. With the two compared states relaxed and with the full k-points, the best other state whose large spins aren't parallel lies 5.9 meV per magnetic atom higher. The best other state turns over less often than the simplest orders do, as with two layers up and two down, or unevenly, as with one spin in four. Against parallel spins, the lowest of the simplest lies at +165 meV per magnetic atom in the rougher runs. The list leaves out further states, from +172 up. The atoms that count as magnetic here are 1/3 of the Mn."]}}